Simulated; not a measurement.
{"formula": "AlVO4", "space_group": "C222_1", "property": "Seebeck coefficient against doping and temperature", "of": {"carriers": "holes"}, "method": {"name": "Boltzmann equation at a constant relaxation time, on HSE06's bands with spin–orbit coupling, as our own script fitted them to its levels and r²SCAN's", "program": "The DFT code and BoltzTraP2 26.3.1", "known_error": "In our only tests with gaps over 1 eV in r²SCAN, on three oxides and TiCoSb, whose gaps reach 2.2 eV, it fell short of all 14 measured coefficients, typically by a third."}, "notes": ["BoltzTraP2 interpolated the bands from 204 k-points that symmetry leaves distinct, and misses further points near the edges by about 4 meV.", "Each mass is that of one parabolic band with as many holes and the same conductivity or Seebeck coefficient.", "The values without an axis are for grains of all orientations side by side.", "While one sign of carrier conducts, the coefficient depends on how the relaxation time changes with energy, and not on its length. The second set of values has scattering in proportion to the density of states, which in doped crystals missed measurements by more, nearly always falling short, and sometimes had the wrong sign.", "Doping only moves the Fermi level in the static crystal's bands, which is crude at 10²¹ per cm³. Phonon drag and polarons are left out, and whether the crystal can be so doped or so heated isn't calculated.", "The remaining notes are on the crystal's structure and ground state.", "In our tests on thirteen oxides of pentavalent V, the gap in r²SCAN was from 13% narrower than the measured one to 30% wider, and more often wider."], "caution": "Some of these results are doubtful; see the notes after them.", "values": {"net_doping_per_cm3": [1e+18, 1e+19, 1e+20, 1e+21], "seebeck_coefficient_microvolt_per_K": {"300 K": [766, 567, 369, 172], "600 K": [819, 621, 422, 223], "900 K": [844, 645, 447, 247]}, "seebeck_coefficient_with_scattering_by_density_of_states_microvolt_per_K": {"300 K": [756, 557, 360, 168], "600 K": [816, 618, 419, 221], "900 K": [841, 643, 444, 245]}, "seebeck_coefficient_by_axis_microvolt_per_K": {"a": {"300 K": [766, 568, 369, 172], "600 K": [820, 622, 424, 225], "900 K": [846, 648, 449, 250]}, "b": {"300 K": [765, 567, 368, 171], "600 K": [820, 621, 423, 224], "900 K": [846, 647, 449, 249]}, "c": {"300 K": [766, 568, 369, 172], "600 K": [817, 619, 420, 220], "900 K": [839, 640, 442, 241]}}, "conductivity_over_relaxation_time_1e18_per_ohm_m_s": {"300 K": [0.014, 0.14, 1.4, 13], "600 K": [0.013, 0.13, 1.3, 12], "900 K": [0.011, 0.11, 1.1, 11]}, "conductivity_over_relaxation_time_by_axis_1e18_per_ohm_m_s": {"a": {"300 K": [0.013, 0.13, 1.3, 13], "600 K": [0.012, 0.12, 1.2, 12], "900 K": [0.011, 0.11, 1.1, 11]}, "b": {"300 K": [0.014, 0.14, 1.4, 13], "600 K": [0.013, 0.13, 1.3, 12], "900 K": [0.011, 0.12, 1.1, 11]}, "c": {"300 K": [0.014, 0.14, 1.4, 14], "600 K": [0.013, 0.13, 1.3, 13], "900 K": [0.011, 0.11, 1.1, 11]}}, "fermi_level_below_the_valence_band_top_eV": {"300 K": [-0.17, -0.11, -0.05, 0.02], "600 K": [-0.39, -0.27, -0.15, -0.02], "900 K": [-0.62, -0.44, -0.26, -0.07]}, "conductivity_mass_in_electron_masses": {"300 K": [2.1, 2.1, 2.1, 2.1], "600 K": [2.2, 2.2, 2.2, 2.3], "900 K": [2.5, 2.5, 2.5, 2.5]}, "seebeck_mass_in_electron_masses": {"300 K": [8.2, 8.2, 8.2, 7.5], "600 K": [6.2, 6.2, 6.2, 5.8], "900 K": [5.0, 5.0, 5.0, 4.7]}, "highest_power_factor_over_relaxation_time_1e10_W_per_m_K2_s": {"300 K": 40, "600 K": 61, "900 K": 68}, "doping_at_that_power_factor_per_cm3": {"300 K": 1e+21, "600 K": 1e+21, "900 K": 1e+21}, "seebeck_coefficient_at_that_power_factor_microvolt_per_K": {"300 K": 172, "600 K": 223, "900 K": 247}, "gap_of_these_bands_eV": 4.95}, "structure": {"cell": {"a": 7.933, "b": 7.932, "c": 7.922}, "sites": [["Al", "4a", 0.2389, 0, 0], ["V", "4b", 0, 0.2611, 0.25], ["O", "8c", 0.1115, 0.1377, 0.1153], ["O", "8c", 0.1344, 0.3848, 0.3618]], "relaxed_in": "r²SCAN", "starting_structure": "a calculated one from the Alexandria database"}, "ground_state": {"method": "r²SCAN", "program": "dft", "energy_above_hull_meV_per_atom": 40, "magnetic_order": "none"}, "notes_on_the_results": {"notes": ["The bands are r²SCAN's, corrected by a fit to HSE06's own levels at 42 k-points. Near the edges the fit misses a point that is left out of it by about 1 meV, on average.", "The bands have a gap of 4.95 eV, against a gap of 3.77 eV in r²SCAN with spin–orbit coupling.", "Within 0.3 eV of their top, the valence bands have maxima at Γ (one valley, shared by 2 bands), at the zone-boundary point k = (0.5, 0.5, 0.5) (2 valleys, 0.01 eV lower), at Γ (one valley, 0.03 eV lower) and at the zone-boundary point k = (0, 0, 0.5) (one valley, shared by 3 bands of one spin, 0.26 eV lower). Here k is in the reciprocal axes of the conventional cell. Valleys with a barrier of under 15 meV between them count as one. Where the coupling parts the spins, a valley that is named for a point may lie beside it.", "The highest power factor is sought among the dopings of 10¹⁷ to 10²¹ per cm³ that give the coefficient the carriers' own sign, and leave the Fermi level within 0.5 eV of the gap. At 300, 600 and 900 K it is still rising at one of those limits.", "The remaining notes are on the crystal's structure and ground state.", "The crystal lies 40 meV per atom above another structure of this formula, one from the Materials Project in space group P-1."]}, "run_times": {"this_property": ["r²SCAN+SOC single point with band energies, 7 runs (12 atoms, 32 k-points): from 10 s (bands at 5 k-points) to 30 s (bands at 80 k-points) on 16 vCPUs (AMD EPYC), summing to 2.1 min.", "Gaussian-process model of a hybrid's correction to the bands, 3 runs: 2 to 3 s each on 4 vCPUs (AMD EPYC), summing to 7 s.", "HSE06+SOC single point with band energies, 2 runs (12 atoms, 32 k-points, light settings): 2.4 min (bands at 12 k-points) and 3.5 min (bands at 18 k-points) on 16 vCPUs (AMD EPYC).", "BoltzTraP2, band interpolation and Boltzmann transport (12 atoms, 24 bands, 204 irreducible k-points): 10 s on 4 vCPUs (AMD EPYC).", "BoltzTraP2, band interpolation and search for valleys (12 atoms, 24 bands, 204 irreducible k-points): 4 s on 4 vCPUs (AMD EPYC).", "Together these used 2.2 vCPU-hours."]}}